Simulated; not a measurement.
{"formula": "Hg3Br5F", "space_group": "P-1", "property": "Bader charges", "method": {"name": "r²SCAN+rVV10, with Bader's analysis of the density", "program": "our DFT code", "known_error": "In our tests on over 100 crystals, our DFT code's and VASP's mean charges of an element differed by 0.01 e in the median, and by about 0.3 e at most, in perchlorates, where our DFT code's match a calculation with all the electrons."}, "notes": ["Sites are numbered by element in the order of the structure's list, and are given only where an element's atoms differ by 0.05 e or more.", "A Bader charge is not an oxidation state: in a salt it's usually smaller, and in an alloy it also counts how the atoms share the space.", "Our own script averages the atoms' charges, and gives any maximum of the density on a bond between two like atoms of a non-metal or metalloid to those atoms.", "The values leave out spin–orbit coupling.", "The remaining notes are on the crystal's structure and ground state.", "The gap of a halide in r²SCAN+rVV10 is typically 25 to 35% too narrow, by our tests."], "caution": "The crystal's structure or ground state is in some doubt; see the notes after the results.", "values": {"mean_charges_e": {"Hg": 0.81, "Br": -0.35, "F": -0.68}, "charges_of_unlike_sites_e": {"Hg1": 0.82, "Hg2": 0.83, "Hg3": 0.71, "Hg4": 0.88, "Br1": -0.34, "Br2": -0.36, "Br3": -0.37, "Br4": -0.36, "Br5": -0.31}, "mean_basin_volumes_Å3": {"Hg": 23.6, "Br": 35.7, "F": 16.0}}, "structure": {"cell": {"a": 7.938, "b": 9.153, "c": 8.206, "alpha": 91.95, "beta": 106.05, "gamma": 110.18}, "sites": [["Hg", "1a", 0, 0, 0], ["Hg", "1e", 0.5, 0.5, 0], ["Hg", "2i", 0.0228, 0.3496, 0.3385], ["Hg", "2i", 0.3526, 0.0746, 0.7631], ["Br", "2i", 0.0905, 0.433, 0.7294], ["Br", "2i", 0.1549, 0.1394, 0.3846], ["Br", "2i", 0.2, 0.8375, 1.0339], ["Br", "2i", 0.4168, 0.5761, 0.2518], ["Br", "2i", 0.365, 0.8491, 0.6077], ["F", "2i", 0.2817, 0.2059, 0.9243]], "relaxed_in": "r²SCAN+rVV10", "starting_structure": "a calculated one from the Alexandria database"}, "ground_state": {"method": "r²SCAN+rVV10", "program": "our DFT code", "energy_above_hull_meV_per_atom": 49, "magnetic_order": "none"}, "notes_on_the_results": {"notes": ["The remaining notes are on the crystal's structure and ground state.", "The crystal's relaxation moved far from the starting structure."]}, "run_times": {"this_property": ["Our DFT code, r²SCAN+rVV10 single point with Bader charges (18 atoms, 80 k-points): 27 s on 16 vCPUs (Intel Xeon)."]}}